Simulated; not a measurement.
{"formula": "ScAl3N4", "space_group": "Cm", "property": "relaxed structure and formation energy", "method": {"name": "r²SCAN", "program": "dft", "known_error": "On compounds other than oxides and halides in our tests, it missed measured formation enthalpies by 0.06 eV per atom and volumes by 1.6% on average. Its competing phases and elements may have used one too. Put on one zero, their energies agreed within 0.13 meV per atom in nine of ten, but about one magnetic run in fifty ended in another state."}, "notes": ["A learned potential took the relaxation's first steps, and DFT finished it. No distortion of lower symmetry was looked for, except any that an order of spins or orbitals brings, so the crystal may be unstable against one.", "The hull is built from a list of measured and predicted phases of these elements, in the same method. Most of those were relaxed by a learned potential and then loosely by DFT, which in a few left the potential's cell as it was.", "In our tests the cohesive energies of 22 transition metals missed by 0.4 eV per atom on average, and a compound carries its elements' errors in proportion.", "A label such as Al1 counts that element's sites, in the structure's order.", "The formation energy is relative to hcp Sc (ferromagnetic in r²SCAN, unlike the real metal; the moments lower that metal by about 40 meV per Sc atom), fcc Al and N₂ molecules.", "Our list of phases has no other structure of this formula, so none was compared.", "The gap in r²SCAN is typically 20 to 30% too narrow, by our tests."], "values": {"formation_energy_eV_per_atom": -1.611, "energy_above_hull_meV_per_atom": 157, "cohesive_energy_eV_per_atom": 5.86, "band_gap_eV": 4.26, "gap_is_direct": false, "least_direct_gap_eV": 4.41, "density_g_per_cm3": 3.33, "volume_Å3_per_atom": 11.35, "magnetic_order": "none", "dimensions_of_bonding": 3, "is_polar": true, "nearest_neighbours_Å": {"Al–N": 1.86, "Sc–N": 2.01}, "neighbours": {"Sc": "4 N (2 at 2.01, 1 at 2.06 and 1 at 2.08 Å), 10 Al at 3.09 to 3.26 Å and 2 Sc at 3.21 Å [ScN₄ tetrahedron, angles 105 to 115°]", "Al1 and Al3": "4 N at 1.88 to 1.97 Å, 3 Sc at 3.09 to 3.21 Å and 9 Al at 3.10 to 3.26 Å [AlN₄ tetrahedron, angles 101 to 115°]", "Al2": "4 N (1 at 1.86, 2 at 1.90 and 1 at 1.96 Å), 8 Al at 3.10 to 3.21 Å and 4 Sc (2 at 3.19 and 2 at 3.26 Å) [AlN₄ tetrahedron, angles 107 to 115°]", "N1 and N4": "3 Al at 1.90 to 1.92 Å and 1 Sc at 2.06 to 2.08 Å", "N2": "4 Al (2 at 1.95, 1 at 1.96 and 1 at 1.97 Å)", "N3": "2 Al at 1.86 and 1.88 Å and 2 Sc at 2.01 Å"}, "lowest_mixture_of_other_formulas": [{"formula": "AlN", "space_group": "P6_3mc", "share_of_atoms": 0.75, "formation_energy_eV_per_atom": -1.631, "structure_is_from": "the Materials Project"}, {"formula": "ScN", "space_group": "Fm-3m", "share_of_atoms": 0.25, "formation_energy_eV_per_atom": -2.18, "structure_is_from": "the Materials Project"}], "energy_above_that_mixture_meV_per_atom": 157}, "structure": {"cell": {"a": 11.564, "b": 3.205, "c": 5.596, "beta": 118.94}, "sites": [["Sc", "2a", 0, 0, 0], ["Al", "2a", 0.2402, 0, 0.8994], ["Al", "2a", 0.4946, 0, 0.4882], ["Al", "2a", 0.7479, 0, 0.4151], ["N", "2a", 0.052, 0, 0.6956], ["N", "2a", 0.3007, 0, 0.2941], ["N", "2a", 0.5628, 0, 0.2479], ["N", "2a", 0.7946, 0, 0.7943]], "relaxed_in": "r²SCAN", "before_relaxation": {"source": "an ordered model of a disordered alloy, made by putting other elements into a structure from the Materials Project or the Crystallography Open Database and relaxing it with the learned potential PET-OMat", "space_group": "Cm", "cell": {"a": 11.643, "b": 3.227, "c": 5.632, "beta": 118.84}, "sites": [["Sc", "2a", 0, 0, 0], ["Al", "2a", 0.2401, 0, 0.8993], ["Al", "2a", 0.4951, 0, 0.4886], ["Al", "2a", 0.7483, 0, 0.4152], ["N", "2a", 0.052, 0, 0.6957], ["N", "2a", 0.3014, 0, 0.2945], ["N", "2a", 0.5631, 0, 0.2472], ["N", "2a", 0.7948, 0, 0.7945]]}}, "notes_on_the_results": {"notes": ["Through its 4 N, Sc shares corners with 2 Sc (Sc–N–Sc 106°) and 10 Al. Through their 4 N, Al1 and Al3 each share corners with 3 Sc and 9 Al (Al–N–Al 106 to 115°). Through its 4 N, Al2 shares corners with 4 Sc and 8 Al (Al–N–Al 106 to 115°).", "No moments survive from a start with parallel spins.", "The band gap is indirect, from a point near k = (0, 0.46, 0.5) to Γ. The least direct gap lies at Γ. Here k is in the reciprocal axes of the conventional cell."]}, "run_times": {"relaxation_and_ground_state": ["The learned potential PET-MAD, first guess at the structure, which DFT may not use (8 atoms): 14 s on 4 vCPUs (AMD EPYC).", "r²SCAN single point, 2 runs (8 atoms): 7 s (96 k-points, spin-polarised) and 17 s (480 k-points) on 4 vCPUs (Intel Xeon).", "r²SCAN relaxation (8 atoms, 96 k-points, 5 steps): 20 s on 4 vCPUs (AMD EPYC 7R43).", "r²SCAN single point with band energies, 2 runs (8 atoms, 96 k-points): 4 s (bands at 14 k-points) and 10 s (bands at 181 k-points) on 4 vCPUs (Intel Xeon 6975P-C).", "Together these used 4.8 vCPU-minutes."]}}